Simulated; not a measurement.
{"formula": "Mg2ZnSe2S", "space_group": "Cmc2_1", "property": "point defect", "of": {"defect": "Mg vacancy"}, "method": {"name": "r²SCAN supercell at one k-point, searched from several starting structures in PBEsol, corrected for its size, and set against HSE06's band edges", "program": "VASP 6.6.1, with our DFT code for the band edges and the permittivity, and pydefect 0.10.1 for the correction", "known_error": "This sort of defect wasn't checked systematically, but donors' levels deeper than 0.1 eV were 0.4 eV from measured ones on average, and anion vacancies' 0.6 eV, and localised holes were up to 0.8 eV too deep; formation energies were 0.5 eV off for Schottky and Frenkel pairs, nearly all in halides, and a like calculation of neutral oxygen vacancies was 0.8 eV off."}, "notes": ["Charges from +4 to −2 were calculated, in a supercell of 48 atoms whose images lie 9.6 Å apart. There, at one mean-value k-point, away from Γ, VASP relaxed 54 defect structures with PBEsol, and then, with r²SCAN, the best at each charge that the defect held. A relaxation stops, often at its first step in the second functional, once it is predicted to gain under 4 meV more in the first or 8 meV in the second, and that gain is counted. One that runs out of steps may have up to 50 meV left. The size correction (after Kumagai and Oba) uses a static permittivity of 7.2 to 7.8 by axis.", "At a charge of 0 or above, the vacancy's holes can bond the anions around it in many ways. So further starting structures brought those anions together, or moved one towards the empty site. The most promising new structures, if any, were also relaxed in r²SCAN, and count where it finds them clearly lower. A still lower one isn't ruled out.", "The remaining notes are on the crystal's structure and ground state.", "The gap in r²SCAN is typically 20 to 30% too narrow, by our tests."], "caution": "Some of these results are doubtful; see the notes after them.", "structure": {"cell": {"a": 12.335, "b": 7.063, "c": 6.575}, "sites": [["Mg", "8b", 0.1598, 0.1744, 0], ["Zn", "4a", 0, 0.3483, 0.4813], ["Se", "8b", 0.1596, 0.1752, 0.6086], ["S", "4a", 0, 0.3472, 0.1233]], "relaxed_in": "r²SCAN", "starting_structure": "a calculated one from the Alexandria database"}, "values": {"host_band_gap_eV": 3.53, "stable_charges": [2, -1, -2], "transition_levels": [{"charges": "+2/-1", "above_valence_band_eV": null, "below_conduction_band_eV": null}, {"charges": "-1/-2", "above_valence_band_eV": 1.94, "below_conduction_band_eV": 1.6, "kind": "hole localised at the defect"}], "formation_energy_with_fermi_level_at_valence_band_top_eV": {"+4": 1.44, "+3": 0.84, "+2": 0.73, "+1": 2.12, "0": 2.77, "-1": 3.33, "-2": 5.27}, "formation_energy_with_fermi_level_in_mid_gap_eV": 1.57, "growth_for_these_energies": {"favours_the_defect": "most", "chemical_potentials_from_elements_at_0_K_eV": {"Mg": -2.91}, "in_equilibrium_with": ["the phases into which the crystal would decompose, in its place", "solid MgSe from the Materials Project", "solid MgSe₂ from the Materials Project"]}, "opposite_growth": {"chemical_potentials_from_elements_at_0_K_eV": {"Mg": -1.24}, "in_equilibrium_with": ["the phases into which the crystal would decompose, in its place", "elemental Zn", "solid MgSe from the Materials Project", "solid ZnSe from the Materials Project"], "adds_to_formation_energy_eV": 1.67}, "unpaired_electrons": {"+2": 0, "-1": 1, "-2": 0}, "capture_of_a_carrier": {"charge_before": -1, "captures": "electron", "zero_phonon_line_eV": 1.6, "relaxation_energy_eV": 0.48, "mean_phonon_energy_meV": 29, "huang_rhys_factor": 16.8, "classical_barrier_to_nonradiative_capture_eV": 0.64, "emission_peak_if_radiative_eV": 1.11, "emission_width_at_300_K_eV": 0.39}}, "ground_state": {"method": "r²SCAN", "program": "our DFT code", "energy_above_hull_meV_per_atom": 30, "magnetic_order": "none"}, "notes_on_the_results": {"notes": ["Aligned by the mean electrostatic potential, HSE06's valence-band top lies 0.38 eV below r²SCAN's, and its conduction-band bottom 0.04 eV above r²SCAN's, whose gap is 3.12 eV with the supercell's settings. Unless it is said below, a deep level stays put while those edges move, so its depth changes by that edge's shift.", "The level (+2/−1) isn't settled, since if the localised hole comes out too deep, it comes out too near the valence band. The crossing (+2/−2) doesn't depend on that, and lies 1.13 eV above the valence-band top. At the level (−1/−2) the hole is localised on a single Se (one with 2 Mg and 1 Zn neighbours). Its energy is taken from the orbital that it empties, in the distorted cell with that orbital filled, since r²SCAN would spread it out, and moves with the valence-band top from r²SCAN to HSE06.", "At a charge of −2, its nearest S (at first 2.46 Å away) moves about 0.05 Å inwards, and its 3 nearest Se (at first 2.57 Å away) move about 0.05 Å inwards. At a charge of +2, one Se atom nearby moves 3.2 Å, into the empty site, and then has 1 S at 2.50 Å and 2 Se at 2.58 Å. At a charge of −1 the defect has the localised hole. 72% of its orbital is on one Se. The Se's bond to Zn, of 2.39 Å, lengthens by 0.12 Å, and its 2 bonds to Mg, of 2.50 Å, lengthen by 0.10 Å. The Se moves 0.23 Å relative to those neighbours.", "At a charge of 0 it or the atoms near it can rearrange, but the best such structure that was found misses being stable by 0.30 eV where it comes nearest: one Se atom nearby moves 1.2 Å towards the site, and then has 1 Se at 2.46 Å, 1 Zn at 2.58 Å and 1 Mg at 2.73 Å.", "These energies put the crystal 30 meV per atom above its competing phases of other formulas, so it is taken as level with them, which narrows the chemical potentials' range or fixes them.", "At a charge of −1 the defect can capture an electron from the conduction-band bottom, which frees 1.60 eV. The atoms then move, by 3.5 amu^½ Å in mass-weighted distance, and give 0.48 eV to phonons, so the emission peaks at 1.11 eV. Of that relaxation, 0.14 eV is the correction for the cell's size, mostly for the ions' polarisation beyond it. The motion and its forces are only those within the cell. By the forces that set off that motion, the phonons' mean energy is 29 meV, and so the Huang–Rhys factor is 17. That makes the band 0.28 eV wide at half its height in the cold, and 0.39 eV at 300 K. The two states' parabolas cross 0.64 eV up, which is the classical barrier to capture without light. Any error in HSE06's gap passes into these energies. Stiff modes rule the phonons' mean energy, so the Huang–Rhys factor is a lower bound. In our tests in GaN, this method's emission peaks were 0.15 to 0.9 eV too low.", "These numbers aren't settled, and are only for information. Counted from the valence-band top, the runs put the level (+2/−1) at 0.87 eV.", "With the Fermi level less than 0.90 eV below the conduction-band bottom its energy is below zero, so it would form until it had pushed the Fermi level back.", "The size correction reaches 2.9 eV, so the energy at a charge of +4 is less sure. At a charge of +2 it has in effect become Se on Mg's site beside a vacancy of Se. No barrier to that change was calculated, so a plain vacancy may persist, with other levels. Only the nearest neighbours are listed, so longer bonds may be left out. HSE06 often makes so wide a gap too narrow, by a few tenths of an eV or, in the widest, by over 2 eV, so levels may lie further from one edge or both than is given, and one just inside the true gap may be missed. The edges' error also passes into the formation energies of charged states, and of those with a shallow or localised carrier."]}, "run_times": {"this_property": ["Our DFT code, r²SCAN single point (12 atoms, 36 k-points): 10 s on 4 vCPUs (AMD EPYC).", "Our DFT code, HSE06 single point (12 atoms, 3×3×3 k-mesh): 38 s on 16 vCPUs (AMD EPYC).", "Our DFT code, r²SCAN single point with band energies (12 atoms, 64 k-points, bands at 4 k-points): 14 s on 4 vCPUs (AMD EPYC).", "Our DFT code, r²SCAN DFPT Γ-point phonons, permittivity and Born charges with their ground state (12 atoms, 36 k-points, further k-points of its own for the field's response): 40 s on 16 vCPUs (AMD EPYC).", "pydefect, finite-size charge corrections, 55 runs: 2 to 5 s each on 4 vCPUs (AMD EPYC), summing to 2.8 min.", "Its runs, timed or not, include those on the perfect crystal, and any on an element, but not those behind its hull of competing phases."]}}